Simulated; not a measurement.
{"step": "BHCl* → BCl* + H*", "face": "Ru(0001)", "about": "Part of a network of reactions for the thermal atomic layer deposition of Ru on itself. The slab was cut from the crystal at rev-vdW-DF2's lattice (a = 2.711, c = 4.276 Å), and is 6.4 Å thick, with its lowest 50% of atoms held. In rev-vdW-DF2's tests of this slab with Cl, CO and an adatom, a finer k-mesh than the energies' moved an energy of adsorption by up to 0.01 eV (0.5%), a wider cell (where the site was the same) by 0.01 eV (0.6%), and more held layers by 0.07 eV (3.3%), where the percentages are of those energies' mean size.", "method": "Plane-wave PAW DFT in our DFT code. rev-vdW-DF2 made the structures and vibrations, from starts that learned potentials proposed, and r²SCAN+rVV10, optB88-vdW and RPBE are single points on those structures. optB88-vdW is close kin to rev-vdW-DF2, so their agreement shows little, and RPBE has no dispersion, so it binds large fragments too weakly. A star marks what is adsorbed. Each fragment is alone in its cell on a clean face, where a film that grows is crowded and rough. Energies are electronic, with no zero-point energy unless they say so. The slab is Ru64, with its lowest 32 atoms held, in a cell of 1.02 nm² by 22.5 Å, with a dipole correction. Its k-mesh is 2×2 shifted for structures and 3×3 shifted for energies, which are extrapolated from a Gaussian smearing of 0.2 eV. Each energy had a search for lower electronic states. rev-vdW-DF2's also tested for a magnet, and the other methods have spin only where it found one. Wavenumbers are with the slab held still, so by the reduced mass the stretch of a bond to one of its atoms is too low, by up to about half where that atom is much the lighter. Reactants and products are each at their lowest found, and apart, from runs that aren't among those timed here. Atoms count as bonded within 1.22 times the sum of their covalent radii plus 0.1 Å, and hollows of different stacking aren't told apart.", "search": "The learned potential PET-MAD began 18 scans and 40 guesses with the bonds half made, and refined the lowest, which it also tried at 24 other places. Another learned potential climbed from 32 copies of the lowest tops. DFT tried 2 of the lowest paths, and a lower one may exist. Moves between sites and conformers are taken to be faster than the step. One calculator jumped between all these structures, which is the likely cause of any warning on its trajectory's energy.", "known_errors": ["Against 15 barriers of small molecules on Ru, Rh, Ir and NiAl, derived from measurements (three are those of functionals that match molecular beams, one of them RPBE), the mean absolute error was 0.41 eV (46% of the mean size) in rev-vdW-DF2, 0.50 (55%) in r²SCAN+rVV10, 0.35 (39%) in optB88-vdW and 0.16 (18%) in RPBE. On average rev-vdW-DF2 put the 7 from the gas 0.56 eV (77%) too low, the 5 splittings on the surface 0.29 eV (31%) too low and the 3 recombinations 0.28 eV (22%) too high. In rev-vdW-DF2, 29 differences between them of over 0.2 eV (0.87 on average) were 58% off, and 86% had the right sign. So rev-vdW-DF2 missed our pass mark (0.2 eV and 25%, with differences under 50% off and 85% right in sign). RPBE met it. Trends between faces are barely tested. No measured case had a halogen, a precursor or a large ligand, or was on Mo or a silicide.", "A random 162 steps were searched again on PET-MAD alone, about three times as hard and from another seed. In rev-vdW-DF2 its top was over 0.1 eV lower (about 14% of a typical barrier) in 24, and that much higher in 11. Only 10 of the lower ones were converged saddles that lead to the products, and those were at most 0.5 eV lower.", "As a test of the program alone, VASP made r²SCAN+rVV10 single points on the same structures for 1099 steps of smaller fragments without spin. Its barriers differed from our DFT code's by a mean 0.004 eV (0.6% of their mean size), and by at most 0.03."], "outcome": "The top is a saddle that was converged on DFT's forces, with a negative curvature along its mode. DFT relaxations from its two sides gave the structures before and after it. Those could stop at 0.05 eV/Å, so either may be a shelf and no true minimum.", "top_above_the_reactants_eV": {"rev-vdW-DF2": 0.03, "r²SCAN+rVV10": 0.08, "optB88-vdW": 0.01, "RPBE": -0.11, "range": "0.19 eV, of values near zero (0.07 eV without RPBE)"}, "reaction_energy_eV": {"rev-vdW-DF2": -0.24, "r²SCAN+rVV10": -0.19, "optB88-vdW": -0.26, "RPBE": -0.36, "range": "0.17 eV, 65% of their mean size (0.07 eV without RPBE)", "signs": "agree"}, "rates": {"about": "By transition-state theory, at kT/h over the highest in free energy of the top and the two sides, with no tunnelling, diffusion or count of equivalent paths. Where two fragments meet, a constant is per site, and is to be multiplied by both coverages. The adsorbate's atoms vibrate harmonically on a rigid slab, with imaginary modes and those under 50 cm⁻¹ raised to that, which understates the entropy of what is loosely bound.", "°C": [200, 300, 400], "forward": "In every method its free energy only falls, so it's at the theory's ceiling of kT/h, about 1e13 per s.", "backward": {"rev-vdW-DF2_zero_point_change_to_the_top_eV": -0.02, "rev-vdW-DF2_prefactor_over_the_top_at_300_°C_per_s": "1.1e+13", "log10_rate_constant_per_s": {"rev-vdW-DF2": [9.6, 10.2, 10.6], "r²SCAN+rVV10": [10.1, 10.6, 10.9], "optB88-vdW": [9.4, 10.0, 10.5], "RPBE": [8.3, 9.1, 9.7], "range": [1.8, 1.5, 1.2], "range_without_RPBE": [0.7, 0.6, 0.4]}}}, "in_rev-vdW-DF2": {"apart": {"BHCl*": "B to 3 Ru; H to 1 Ru; Cl to 1 Ru", "BCl*": "B to 3 Ru", "H*": "H to 3 Ru"}, "along_the_path": {"before": {"eV_against_the_top_on_the_structures_mesh": -0.03, "parting_B1–H2_Å": 1.45, "bonded": "B to 3 Ru; H to 1 Ru"}, "top": {"eV_against_the_top_on_the_structures_mesh": 0.0, "parting_B1–H2_Å": 1.81, "bonded": "B to 3 Ru; H to 1 Ru"}, "after": {"eV_against_the_top_on_the_structures_mesh": -0.28, "parting_B1–H2_Å": 3.17, "bonded": "B to 3 Ru; H to 3 Ru"}}, "at_the_top": {"bonds_to_the_slab_Å": {"B1–Ru(s)": [2.07, 2.19, 2.2], "H2–Ru(s)": [1.64]}, "own_bonds_Å": {"B1–Cl3": 1.76}, "bader_charge_e": -0.15, "bader_charges_e": {"B1": 0.65, "H2": -0.12, "Cl3": -0.67}, "work_function_eV": {"clean": 5.3, "with_it": 5.4}, "d_band_centre_of_the_bonded_atoms_when_clean_eV": -1.46, "largest_move_of_a_slab_atom_Å": 0.09, "wavenumbers_cm-1": "309i 57 96 249 260 325 367 861 1933", "structure_Å": "B1 0.00 0.00 1.47; H2 -0.02 1.79 1.69; Cl3 -0.03 -0.43 3.18; Ru(s) 1.40 -0.90 0.05; Ru(s) -0.01 1.53 0.07; Ru(s) -1.43 -0.91 0.06"}}, "notes": ["In RPBE the top lies below the reactants or the products, so the barrier is only the rise to the higher of those."], "run_times": ["a search for a fragment's poses with the learned potential PET-MAD (67 atoms): 116 s on 16 vCPUs (AMD EPYC).", "a search for a step's saddles with the learned potential PET-MAD (67 atoms): 282 s on 16 vCPUs (AMD EPYC).", "rev-vdW-DF2 search for a saddle and its ends in our DFT code, with the learned potential PET-MAD choosing the steps (67 atoms): 406 s on 16 vCPUs (AMD EPYC).", "rev-vdW-DF2 relaxation of a slab in our DFT code (64 atoms): 29 s on 16 vCPUs (AMD EPYC).", "rev-vdW-DF2 single point on a slab in our DFT code, with a search for lower electronic states, 3 runs (64 to 67 atoms): 16 to 310 s each on 16 vCPUs (AMD EPYC).", "r²SCAN+rVV10 single point on a slab in our DFT code, with a search for lower electronic states, 2 runs (64 to 67 atoms): 130 to 210 s each on 16 vCPUs (AMD EPYC, Intel Xeon).", "optB88-vdW single point on a slab in our DFT code, with a search for lower electronic states, 2 runs (64 to 67 atoms): 32 to 79 s each on 16 vCPUs (AMD EPYC, Intel Xeon).", "RPBE single point on a slab in our DFT code, with a search for lower electronic states, 2 runs (64 to 67 atoms): 24 to 38 s each on 16 vCPUs (AMD EPYC).", "searches for saddles and their ends with a learned potential, and not DFT (67 atoms): 19 s on one shared H100.", "rev-vdW-DF2 force constants of an adsorbate by finite differences in our DFT code (67 atoms): 450 s on 16 vCPUs (Intel Xeon)."]}